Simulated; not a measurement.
{"formula": "Zn3GeF8", "space_group": "Cm", "property": "relaxed structure and formation energy", "method": {"name": "r²SCAN", "program": "dft", "known_error": "On oxides and halides in our tests, it missed measured formation enthalpies by 0.07 eV per atom and volumes by 1% on average. Its competing phases and elements may have used any of our builds. Put on one zero, their energies agreed within 0.13 meV per atom in nine of ten, but about one magnetic run in fifty ended in another state."}, "notes": ["A learned potential took the relaxation's first steps, and DFT finished it. No distortion of lower symmetry was looked for, except any that an order of spins or orbitals brings, so the crystal may be unstable against one.", "The hull is built from a list of measured and predicted phases of these elements, in the same method. Most of those were relaxed by a learned potential and then loosely by DFT, which in a few left the potential's cell as it was.", "A label such as Zn1 counts that element's sites, in the structure's order.", "The formation energy is relative to hcp Zn, diamond Ge and F₂ molecules.", "Our list of phases has no other structure of this formula, so none was compared.", "The gap of a halide in r²SCAN is typically 25 to 35% too narrow, by our tests."], "caution": "Some of these results are doubtful; see the notes after them.", "structure": {"cell": {"a": 11.859, "b": 4.043, "c": 8.553, "beta": 116.78}, "sites": [["Zn", "2a", 0, 0, 0], ["Zn", "2a", 0.0907, 0, 0.4676], ["Zn", "2a", 0.2743, 0, 0.9261], ["Ge", "2a", 0.3608, 0, 0.4214], ["F", "2a", 0.0947, 0, 0.87], ["F", "2a", 0.1039, 0, 0.2546], ["F", "2a", 0.2372, 0, 0.6773], ["F", "2a", 0.3198, 0, 0.1887], ["F", "2a", 0.4666, 0, 0.9897], ["F", "2a", 0.5437, 0, 0.4758], ["F", "2a", 0.8172, 0, 0.9472], ["F", "2a", 0.9073, 0, 0.4063]], "relaxed_in": "r²SCAN", "before_relaxation": {"source": "a calculated one from the Alexandria database", "space_group": "Cm", "cell": {"a": 12.07, "b": 4.126, "c": 8.513, "beta": 115.35}, "sites": [["Zn", "2a", 0, 0, 0], ["Zn", "2a", 0.0744, 0, 0.4719], ["Zn", "2a", 0.2732, 0, 0.918], ["Ge", "2a", 0.3431, 0, 0.4158], ["F", "2a", 0.0944, 0, 0.8646], ["F", "2a", 0.0977, 0, 0.258], ["F", "2a", 0.2316, 0, 0.6627], ["F", "2a", 0.3128, 0, 0.1809], ["F", "2a", 0.4639, 0, 0.9823], ["F", "2a", 0.5307, 0, 0.4809], ["F", "2a", 0.8174, 0, 0.938], ["F", "2a", 0.8941, 0, 0.4154]]}}, "values": {"formation_energy_eV_per_atom": -2.395, "energy_above_hull_meV_per_atom": 109, "cohesive_energy_eV_per_atom": 3.67, "band_gap_eV": 4.53, "gap_is_direct": false, "least_direct_gap_eV": 5.03, "density_g_per_cm3": 3.82, "volume_Å3_per_atom": 15.26, "magnetic_order": "none", "dimensions_of_bonding": 3, "is_polar": true, "nearest_neighbours_Å": {"Ge–F": 1.82, "Zn–F": 1.85}, "neighbours": {"Zn1 and Zn2": "5 F at 1.85 to 2.11 Å", "Zn3": "6 F at 1.96 to 2.09 Å [ZnF₆ octahedron, angles 77 to 103°]", "Ge": "4 F (1 at 1.82, 1 at 2.00 and 2 at 2.11 Å) [GeF₄, all to one side, with angles of 74, 83, 89 and 146°]", "F1, F2 and F3": "2 Zn at 1.85 to 1.97 Å (135 to 142° apart)", "F4": "1 Ge at 1.82 Å and 1 Zn at 2.06 Å (Ge–F–Zn 180°)", "F5 and F7": "3 Zn at 2.01 to 2.09 Å", "F6": "1 Ge at 2.00 Å and 2 Zn at 2.11 Å", "F8": "1 Zn at 1.99 Å and 2 Ge at 2.11 Å"}, "shortest_distances_of_other_pairs_Å": {"Zn–Zn": 3.18, "Zn–Ge": 3.27}, "lowest_mixture_of_other_formulas": [{"formula": "ZnF2", "space_group": "P4_2/mnm", "share_of_atoms": 0.625, "formation_energy_eV_per_atom": -2.591, "structure_is_from": "the Materials Project"}, {"formula": "ZnGeF6", "space_group": "R-3", "share_of_atoms": 0.333, "formation_energy_eV_per_atom": -2.653, "structure_is_by_analogy": true}, {"formula": "Ge", "share_of_atoms": 0.042}], "energy_above_that_mixture_meV_per_atom": 109}, "notes_on_the_results": {"notes": ["In a separate calculation of its elastic constants at 0 K, a strain lowered the structure's energy, so it came out mechanically unstable. These values are for it undistorted.", "Through its 5 F, Zn1 shares edges with 2 Zn, and corners with 4 Zn (Zn–F–Zn 136 to 160°). Through its 5 F, Zn2 shares edges with 2 Ge, and corners with 4 Zn (Zn–F–Zn 135 to 147°). Through its 6 F, Zn3 shares edges with 2 Zn, and corners with 4 Zn (Zn–F–Zn 135 to 155°) and 1 Ge. Through its 4 F, Ge shares edges with 2 Zn, and corners with 1 Zn and 2 Ge (Ge–F–Ge 146°).", "No moments survive from a start with parallel spins.", "The band gap is indirect, from the zone-boundary point k = (0.5, 0.5, 0) to the zone-boundary point k = (0, 0, 0.5). The least direct gap lies at a point near k = (0.85, 0, −0.12). Here k is in the reciprocal axes of the conventional cell."]}, "run_times": {"relaxation_and_ground_state": ["The learned potential PET-MAD, first guess at the structure, which DFT may not use (12 atoms): 13 s on 4 vCPUs (Intel Xeon).", "r²SCAN single point, 2 runs (12 atoms): 19 s (54 k-points, spin-polarised) and 24 s (240 k-points) on 4 vCPUs (AMD EPYC).", "r²SCAN relaxation (12 atoms, 54 k-points, 7 steps): 20 s on 4 vCPUs (AMD EPYC).", "r²SCAN single point with band energies (12 atoms, 54 k-points, bands at 106 k-points): 12 s on 16 vCPUs (AMD EPYC).", "r²SCAN single point with band energies (12 atoms, 54 k-points, bands at 58 k-points): 19 s on 4 vCPUs (AMD EPYC).", "Together these used 9.5 vCPU-minutes."]}}